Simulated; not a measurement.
{"formula": "Ba2MnSe3", "space_group": "Cmcm", "property": "magnetocrystalline anisotropy and orbital moments", "method": {"name": "r²SCAN with spin–orbit coupling, in the projected form, by second variation", "program": "dft", "known_error": "On insulators with first-row d³ or high-spin d⁵ ions in our tests, it missed the measured anisotropy by up to 0.35 meV per magnetic atom. On eight of those in the DFT code, second variation missed by up to 0.13 meV, which was half of that crystal's measured value, and gave the wrong sign for one with a tiny anisotropy. r²SCAN has no unique form for spins that can tilt. On 60 random magnets with small cells, in the DFT code but with older PAW data and coarser k-meshes, the spin–orbit part in its multicollinear form, which we trust less, differed from the projected form's by a median of 21%, and had the other sign for 6. In the projected form, second variation came within 10% of self-consistent runs for 56 of the 58 of those that had both."}, "notes": ["In the calculated order, spins are opposed in all of the Mn–Mn pairs at 4.42 Å and in none at 6.36 Å. The real crystal's pattern can be another.", "The anisotropy is for 0 K, and includes the dipolar energy. We haven't tested the orbital moments against measurements.", "The remaining notes are on the crystal's structure and ground state.", "Without a U, the gap in r²SCAN+rVV10 of a compound with moments on an open d shell can be several times too narrow.", "r²SCAN+rVV10 can choose the wrong magnetic order, or give one to a crystal that really has none."], "values": {"anisotropy_constant_MJ_per_m3": 0.019, "anisotropy_energy_meV_per_magnetic_atom": 0.023, "easy_axis": "[1 0.05 0]", "hard_axis": "c", "direction_is_clear_of_the_known_error": false, "orbital_moments_μB": {"spins along [1 0.05 0]": {"Mn": 0.018}, "spins along [−0.45 1 0]": {"Mn": 0.017}}}, "structure": {"cell": {"a": 4.423, "b": 13.909, "c": 12.553}, "sites": [["Ba", "4a", 0, 0, 0], ["Ba", "4c", 0, 0.2519, 0.25], ["Mn", "4c", 0, 0.5361, 0.25], ["Se", "4c", 0, 0.9346, 0.25], ["Se", "8f", 0, 0.3535, 0.5933]], "relaxed_in": "r²SCAN+rVV10", "starting_structure": "a calculated one from the Open Quantum Materials Database"}, "ground_state": {"method": "r²SCAN+rVV10", "program": "dft", "energy_above_hull_meV_per_atom": 79, "magnetic_order": "antiferromagnetic"}, "notes_on_the_results": {"notes": ["Spin–orbit coupling is added to the collinear state by second variation. In r²SCAN the spin moments within atomic spheres are Mn ±4.17 μB. Without spin–orbit coupling, and on a rough k-mesh, the gap is about 1.9 eV.", "The easiest direction comes out as [1 0.05 0]. Spins along [−0.45 1 0] cost 0.0227 meV per magnetic atom more, and along c, the hardest, 0.1211. The barrier between the first two is K = 0.0188 MJ/m³, to within about 0.0001 from the k-points and their smearing. K is less than semilocal functionals usually miss by in an insulator, so which direction is easier isn't settled. The order has less symmetry than the crystal, and this is for the domain whose spins are reversed by the shortest step along [1 −1 0] and kept by that along [110].", "In meV per magnetic atom, the energy along [−0.45 1 0] less that along [1 0.05 0] is made of +0.059 from spin–orbit coupling in second variation and −0.036 from the dipolar fields between the atoms (without a sample's shape). Half the change in each element's spin–orbit energy is Ba −0.003, Mn +0.021, Se +0.038. That splits what two elements cause together equally between them, and would add up to the first part if second order were exact.", "Orbital moments are means over a site's atoms, projected on orthogonalised (Löwdin) atomic orbitals, in second variation, and positive where parallel to the atom's spin.", "The dipolar part is summed over the spin density of the run without spin–orbit coupling. It leaves out each atom's field on itself, taking an atom to be all the points that lie nearest to it.", "In its projected form, r²SCAN sees the spin density only along the direction that is being tested, so a tilt of the spins away from that direction has no exchange field.", "The finest k-mesh has 96 points, with a smearing of 0.05 eV. The directions are compared by their free energies at that smearing. The PAW data and the cutoff, of 528 eV, are the defaults of the DFT code.", "The remaining notes are on the crystal's structure and ground state.", "The crystal lies 79 meV per atom above another structure of this formula, a measured one (COD 4344296) in space group Pnma."]}, "run_times": {"this_property": ["r²SCAN single point (24 atoms, 12 k-points, spin-polarised): 40 s on 8 vCPUs (Intel Xeon).", "NumPy and SciPy, dipolar sum over the spin density: 18 s on 8 vCPUs (Intel Xeon).", "r²SCAN single point with force-theorem magnetic anisotropy, continued from the converged state, 2 runs (24 atoms, 12 k-points, spin-polarised): 2.6 min and 6.7 min (96-point k-mesh for the non-self-consistent bands) on 8 vCPUs (Intel Xeon).", "Together these used 82 vCPU-minutes."]}}